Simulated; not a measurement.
{"fragment": "Zr", "formula": "Zr", "face": "ZrSi₂(021)", "about": "Part of a network of reactions for the thermal atomic layer deposition of ZrSi2 on itself. The slab was cut from the crystal at rev-vdW-DF2's lattice (a = 3.698, b = 14.789, c = 3.674 Å), and is 8.9 Å thick, with its lowest 56% of atoms held and Si outermost. In rev-vdW-DF2 it had the lowest surface energy, by only 2.8%, of 36 endings of 9 low-index faces that aren't polar, each in its smallest cell, at chemical potentials midway between those of the film's equilibria with its two neighbouring solids. In rev-vdW-DF2's tests of this slab with Cl, CO and an adatom, a finer k-mesh than the energies' moved an energy of adsorption by up to 0.02 eV (1.3%), a wider cell (where the site was the same) by 0.03 eV (2.3%), and more held layers by 0.10 eV (7.1%), where the percentages are of those energies' mean size. By rev-vdW-DF2's static energies this ending would take up more Si even at the film's Si-poor limit, so a lone fragment here binds to a face that would probably be partly covered.", "method": "Plane-wave PAW DFT. rev-vdW-DF2 made the structures and vibrations, from starts that learned potentials proposed, and r²SCAN+rVV10, optB88-vdW and RPBE are single points on those structures. optB88-vdW is close kin to rev-vdW-DF2, so their agreement shows little, and RPBE has no dispersion, so it binds large fragments too weakly. A star marks what is adsorbed. Each fragment is alone in its cell on a clean face, where a film that grows is crowded and rough. Energies are electronic, with no zero-point energy unless they say so. The slab is Zr18Si36, with its lowest 30 atoms held, in a cell of 0.92 nm² by 22.5 Å, with a dipole correction. Its k-mesh is 2×2 shifted for structures and 3×3 for energies, which are extrapolated from a Gaussian smearing of 0.2 eV. Each energy had a search for lower electronic states. rev-vdW-DF2's also tested for a magnet, and the other methods have spin only where it found one. Free molecules and solids were relaxed in rev-vdW-DF2 too, in cells and meshes of their own, and each method has one cutoff for them and the slab. Atoms count as bonded within 1.22 times the sum of their covalent radii plus 0.1 Å, and hollows of different stacking aren't told apart. Wavenumbers are with the slab held still, so by the reduced mass the stretch of a bond to one of its atoms is too low, by up to about half where that atom is much the lighter.", "search": "The learned potential PET-MAD relaxed 32 starts, which were made by docking it at random sites. Another learned potential relaxed 48 more starts. DFT relaxed 2 of the proposed structures.", "known_errors": ["Against 9 binding energies of H, O and small molecules on Ru, Rh and Ir, derived from measurements, the mean absolute error was 0.33 eV (29% of the mean size) in rev-vdW-DF2, 0.49 (43%) in r²SCAN+rVV10, 0.33 (29%) in optB88-vdW and 0.29 (25%) in RPBE. In rev-vdW-DF2, all of them were too strong. RPBE's error is mostly that of NH₃ and two alkanes, which it binds too weakly or not at all. In rev-vdW-DF2, 7 differences between them of over 0.2 eV (0.61 on average) were 25% off, and 100% had the right sign. So rev-vdW-DF2 missed our pass mark (0.2 eV and 25%, with differences under 50% off and 85% right in sign). Trends between faces are barely tested. No measured case had a halogen, a precursor or a large ligand, or was on Mo or a compound.", "A random 75 early fragments were searched again, about three times as hard and from another seed. In rev-vdW-DF2 that found a state over 0.1 eV lower (3% of a mean formation energy) in 6 of them, by at most 0.8 eV. The larger ones among them had had about 50 to 65 starts on PET-MAD, where later ones have 112."], "formation_energy_eV": {"reaction": "Zr(solid) → Zr*", "rev-vdW-DF2": -0.42, "r²SCAN+rVV10": -0.54, "optB88-vdW": -0.37, "RPBE": -0.44, "range": "0.17 eV, 38% of their mean size (0.17 eV without RPBE)", "signs": "agree"}, "in_rev-vdW-DF2": {"bonded": "Zr to 4 Si and 3 Zr", "bonds_to_the_slab_Å": {"Zr1–Si(s)": [2.6, 2.6, 2.7, 3.04], "Zr1–Zr(s)": [3.0, 3.0, 3.78]}, "bader_charge_e": 1.01, "work_function_eV": {"clean": 4.95, "with_it": 4.15}, "d_band_centre_of_the_bonded_atoms_when_clean_eV": 1.3, "largest_move_of_a_slab_atom_Å": 0.21, "wavenumbers_cm-1": "127 170 177", "poses_and_their_eV_above_it_on_the_structures_mesh": [["Zr to 4 Si and 3 Zr", 0.0], ["Zr to 4 Si and 1 Zr", 0.71]], "structure_Å": "Zr1 0.00 0.00 0.62; Si(s) 0.44 -0.30 -2.02; Zr(s) 2.73 -1.83 -1.24; Zr(s) -2.25 -0.84 -1.18; Zr(s) -0.07 2.40 -1.18; Si(s) 2.25 0.88 -0.33; Si(s) 0.04 -2.42 -0.33; Si(s) -2.48 1.67 0.08"}, "run_times": ["a search for a fragment's poses with the learned potential PET-MAD (55 atoms): 32 s on 16 vCPUs (AMD EPYC).", "relaxations with a learned potential, and not DFT (55 atoms): 6 s on one shared H100.", "rev-vdW-DF2 relaxation of a slab, 3 runs (54 to 55 atoms): 18 to 102 s each on 16 vCPUs (AMD EPYC, Intel Xeon).", "rev-vdW-DF2 single point on a slab, with a search for lower electronic states, 3 runs (54 to 55 atoms): 11 to 372 s each on 16 vCPUs (AMD EPYC, Intel Xeon).", "r²SCAN+rVV10 single point on a slab, with a search for lower electronic states, 2 runs (54 to 55 atoms): 40 to 60 s each on 16 vCPUs (AMD EPYC, Intel Xeon).", "optB88-vdW single point on a slab, with a search for lower electronic states, 2 runs (54 to 55 atoms): 27 to 50 s each on 16 vCPUs (AMD EPYC, Intel Xeon).", "RPBE single point on a slab, with a search for lower electronic states, 2 runs (54 to 55 atoms): 12 to 19 s each on 16 vCPUs (AMD EPYC).", "rev-vdW-DF2 force constants of an adsorbate by finite differences in the DFT code (55 atoms): 65 s on 16 vCPUs (AMD EPYC)."]}